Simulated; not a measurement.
{"formula": "Sc2Ge", "space_group": "P4/nmm", "property": "electron–phonon coupling and superconductivity", "method": {"name": "An attempt at harmonic phonons and their coupling to the electrons by linear response in r²SCAN, without spin–orbit coupling, and then at the isotropic Eliashberg equations, with an assumed μ* of 0.13, the conventional value (arXiv:cond-mat/9604124), which we take at the phonons' root mean square energy", "program": "dft", "known_error": "In our tests on 39 superconductors it gave 0.3 to 5.5 times the measured transition temperature, and typically 1.3 times, on 20 its λ was typically 1.5 times the value inferred from experiment, and a few metals that hardly superconduct, or don't, got transitions of up to 12 K."}, "notes": ["The DFT code relaxed the crystal again in r²SCAN, where its volume is the same. Linear response gave its harmonic phonons and their coupling to the electrons, on a mesh that stands for a supercell 11 Å wide. The electrons' smearing of 0.4 eV, with which the phonons were calculated, can hide a weak charge-density wave. For the sums over the Fermi surface, the phonons and their coupling were interpolated onto a much denser mesh."], "caution": "Some of these results are doubtful; see the notes after them.", "values": {"electron_phonon_coupling_lambda": null, "superconducting_temperature_K": null}, "structure": {"origin_choice": 2, "cell": {"a": 4.074, "c": 7.458}, "sites": [["Sc", "2a", 0.75, 0.25, 0], ["Sc", "2c", 0.25, 0.25, 0.352], ["Ge", "2c", 0.25, 0.25, 0.7267]], "relaxed_in": "r²SCAN", "starting_structure": "a calculated one from the Alexandria database"}, "ground_state": {"method": "r²SCAN", "program": "dft", "energy_above_hull_meV_per_atom": 57, "magnetic_order": "ferromagnetic", "kind_of_order_is_decided_in_this_method": false}, "notes_on_the_results": {"notes": ["No value is given. The ground state has moments, which a run in PBEsol didn't keep, and this calculation is of the crystal without them.", "The run's numbers follow all the same. They may be far off.", "Coupling: λ = 0.22, with 0.72 states per eV per atom at r²SCAN's Fermi level. The density of states is averaged over much less than 0.1 eV, and a mean over that range differs from it. The phonons that couple have a logarithmic mean of 19.5 meV and a root mean square of 21.2 meV, so λ⟨ω²⟩ = 99 meV². That product goes inversely as the mass of the atoms that move, so it weighs light atoms most, and compares the strength of scattering only between crystals of like masses. The highest phonon is 36.3 meV.", "Phonons under 19.5 meV give half of λ. By wavevector, the 32% of the zone that couples most strongly gives half. The three lowest of the 18 branches give 17%. By the atoms that move, Sc gives 0.14 and Ge gives 0.08.", "Transition: the isotropic Eliashberg equations give none down to 0.1 K with an assumed repulsion of μ* = 0.13, or even 0.10.", "The coupling makes the electrons 1 + λ = 1.22 times as heavy, and with that their heat capacity over the temperature is γ = 6.23 mJ/(mol K²) per formula unit. The bands alone give a plasma energy of E = 2.2 eV and a Fermi speed of v = 0.23 × 10⁶ m/s, in the mean over directions. With no isotropic transition, no gap, penetration depth or coherence length is given.", "With an eighth of the points on the mesh for the Fermi surface, λ comes out 3% higher. The full mesh's density of states is within 3% of the converged one. The phonons' own mesh wasn't refined. At q = (0, 0, 0.5), q = (0.5, 0, 0.5) and q = (0.5, 0.5, 0.5) in the reciprocal axes of the cell that is given, where a distortion would double the primitive cell, the phonons are merely interpolated, so an instability there could be missed.", "The remaining notes are on the crystal's structure and ground state.", "The magnetic order is undecided, since the lowest states are too close to rank with confidence. DFT often gives a metal weak moments that the real one lacks, so this one's may not be real."]}, "run_times": {"this_property": ["r²SCAN single point, 2 runs (6 atoms): 4 s (64 k-points) and 8 s (720 k-points) on 4 vCPUs (Intel Xeon).", "r²SCAN relaxation (6 atoms, 294 k-points, 2 steps): 8 s on 4 vCPUs (Intel Xeon).", "r²SCAN DFPT electron–phonon coupling with its ground state, Boltzmann resistivity and Eliashberg equations (6 atoms, 216 k-points, 8-point q-mesh, 4,096-point fine k- and q-mesh): 19 min on 16 vCPUs (Intel Xeon).", "Together these used 5.2 vCPU-hours."]}}